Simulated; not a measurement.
{"formula": "GdYbRh2B2N2", "space_group": "P4mm", "property": "plasma frequency and Fermi velocity", "method": {"name": "r²SCAN", "program": "The DFT code and BoltzTraP2 26.3.1", "known_error": "In our tests on 28 metals, its plasma frequencies missed the measured ones by 13% in the median and were mostly too high, most of all in the magnets Fe and FeSn, at 1.7 and 2.6 times the measured."}, "notes": ["BoltzTraP2 interpolated the bands from 738 irreducible k-points. The sums over the Fermi surface are at 300 K, without spin–orbit coupling, averaged over magnetic domains. The plasma frequency is Drude's, unscreened. All electrons are taken to have one mean free path λ, which isn't calculated. Correlations that make electrons heavier are left out.", "These are the figures of the magnetic order that is given, and can change much with that order.", "The remaining notes are on the crystal's structure and ground state.", "r²SCAN binds trivalent Yb too weakly, by about 0.6 eV for each Yb atom beyond its usual error, and divalent YbCl₂ by 0.4, in our tests against measurement. It also puts Yb's filled 4f levels too high, which narrows the gap of a compound of divalent Yb or closes it.", "r²SCAN can give a metal moments that are too large, or that the real one lacks, and can choose the wrong order."], "values": {"plasma_frequency_eV": 2.55, "rms_fermi_velocity_1e5_m_per_s": 2.0, "resistivity_times_mean_free_path_1e-16_ohm_m2": 19.5, "lowest_plasma_frequency_eV": 1.88, "highest_plasma_frequency_eV": 2.83, "resistivity_times_mean_free_path_along_best_axis_1e-16_ohm_m2": 16.0, "resistivity_times_mean_free_path_along_worst_axis_1e-16_ohm_m2": 35.0}, "structure": {"cell": {"a": 3.714, "c": 7.406}, "sites": [["Gd", "1a", 0, 0, 0], ["Yb", "1b", 0.5, 0.5, 0.3282], ["Rh", "2c", 0.5, 0, 0.6641], ["B", "1a", 0, 0, 0.5078], ["B", "1b", 0.5, 0.5, 0.8205], ["N", "1a", 0, 0, 0.3129], ["N", "1b", 0.5, 0.5, 0.0178]], "relaxed_in": "r²SCAN", "starting_structure": "a calculated one from the Open Quantum Materials Database"}, "ground_state": {"method": "r²SCAN", "program": "dft", "energy_above_hull_meV_per_atom": 0, "magnetic_order": "antiferromagnetic"}, "notes_on_the_results": {"notes": ["The plasma frequency is 2.83 eV in the ab plane and 1.88 along c, with a root mean square of 2.55. On their own k-mesh, these sums have 0.79 states per eV and atom at the Fermi level.", "The resistivity times λ is 16.0 × 10⁻¹⁶ Ω m² in the ab plane and 35.0 along c, with a harmonic mean of 19.5.", "The remaining notes are on the crystal's structure and ground state.", "Spin–orbit coupling takes the ground state's density of states at the Fermi level from 0.67 to 0.81 per eV per atom."]}, "run_times": {"this_property": ["r²SCAN single point with band energies, 6 runs (16 atoms, 500 k-points, spin-polarised): from 74 s (bands at 104 k-points) to 3.7 min (bands at 320 k-points) on 16 vCPUs, summing to 15 min.", "BoltzTraP2, band interpolation and Boltzmann transport, 3 runs (16 atoms, 18 bands): from 6 s (104 irreducible k-points) to 10 s (738 irreducible k-points) on 4 vCPUs (Intel Xeon), summing to 23 s.", "Together these used 4.1 vCPU-hours."]}}